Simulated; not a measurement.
{"formula": "Sr3Ga2", "space_group": "C2/c", "property": "optical response and colour of a metal", "method": {"name": "r²SCAN", "program": "dft", "known_error": "In our tests on 21 metals, its reflectance near 633 nm missed the measured one by 4 percentage points in the median, but by 19 to 28 in copper, TiN and AuAl₂, and in an earlier test by 38 in VN."}, "notes": ["The spectrum is that of independent particles, without local fields or spin–orbit coupling. The free electrons' damping isn't calculated, but taken as 0.1 eV. The transitions between bands are smeared by 0.1 eV, and their lifetimes, which would smooth peaks and dips, are left out.", "A reflectance is a flat surface's at normal incidence, and the colour is that of its mirror reflection in daylight. They and ε are means over polarisations. The film is free-standing and has that mean ε, and the sunlight is AM1.5G. The sphere is far smaller than the wavelength, and a value for a range is a mean over photon energy.", "The lowest plasmon is taken as the first energy at which ε₁ rises through zero with an ε₂ under 2, or under 5 if that zero is sharp. The strongest peak of energy loss can lie far higher. Over 8 eV ε₁ often grazes zero, so the plasmon can be many eV wide, and another zero could have counted. Its energy hasn't been tested against measurement."], "values": {"unscreened_plasma_energy_of_free_electrons_eV": 2.18, "least_unscreened_plasma_energy_over_polarisations_eV": 2.06, "polarisation_of_plasmon_and_onset": "none, as they are those of the mean ε", "lowest_plasmon_eV": 10.57, "interband_onset_eV": null, "reflectance_percent": {"450 nm": 46, "550 nm": 53, "633 nm": 56, "650 nm": 57}, "permittivity_at_633_nm": {"ε1": -5.7, "ε2": 12}, "interband_ε2": {"0.5 eV": 32, "0.75 eV": 26, "1 eV": 24, "1.25 eV": 27, "1.5 eV": 26, "2 eV": 11, "3 eV": 6.4, "5 eV": 4.8}, "plasmonic_quality_−ε1/ε2_at_633_nm": 0.47, "colour_CIELAB": {"L*": 77, "a*": 1, "b*": 8, "C*": 8}, "sunlight_absorbed_by_an_opaque_piece_percent": 46, "daylight_through_a_10_nm_film_percent": 41, "width_of_hyperbolic_range_eV": 0.0, "absorption_of_a_small_sphere_in_water_um2_per_um3": {"400 to 700 nm": 30, "700 to 1350 nm": 6.2}, "mean_interband_ε2_from_800_to_2500_nm": 26}, "structure": {"cell": {"a": 8.872, "b": 8.776, "c": 8.842, "beta": 108.89}, "sites": [["Sr", "4e", 0, 0.1738, 0.25], ["Sr", "8f", 0.2053, 0.4577, 0.9661], ["Ga", "8f", 0.0897, 0.2095, 0.6619]], "relaxed_in": "r²SCAN", "starting_structure": "a calculated one, made by putting other elements into a structure from the Materials Project or the Crystallography Open Database and relaxing it with the learned potential PET-OMat"}, "ground_state": {"method": "r²SCAN", "program": "dft", "energy_above_hull_meV_per_atom": 26, "magnetic_order": "none"}, "notes_on_the_results": {"notes": ["The free electrons' plasma energy is 2.18 eV (2.3 at 30° from c, 2.2 along b and 2.1 at 11° from a). The mean ε₁ first rises through zero at 0.48 eV, but with an ε₂ of 37 that is too damped to count as a plasmon. The lowest zero that is sharp, or has little loss, is the plasmon at 10.57 eV.", "The mean ε₂ of the transitions between bands is already over 1 at 0.3 eV, the lowest energy that is looked at, so no onset is given. A clear window, in which it stays under 1 just above the plasmon, is looked for only where the plasmon lies under 5 eV.", "At 633 nm, by axis, ε is −12 + 13i at 32° from a, −5.1 + 13i along b and 0.03 + 10i at 51° from c. Depending on the polarisation, the reflectance runs from 43 to 69%, a contrast of 26 points.", "The absorption of a small sphere of it in water has no strong, clear peak between 0.5 and 5 eV, but rises to 89 μm² per μm³ by 5 eV. The sphere's plasmon needs ε₁ near −3.5 and a small ε₂.", "From 3.03 eV to 4.15 eV, ε₁ is negative for one polarisation and positive for another, and that is the widest of several such stretches. But to count as hyperbolic it has to be larger in size than ε₂ in both, and no such range is 0.05 eV wide. Within that stretch it comes nearest at 3.68 eV, where ε is −1.5 + 4.1i along b and 1.9 + 5.2i at 29° from c."]}, "run_times": {"this_property": ["r²SCAN single point with independent-particle optics (10 atoms, 192 k-points, 175 bands, k·p interpolation between the k-points): 55 s on 16 vCPUs (AMD EPYC)."]}}